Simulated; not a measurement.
{"series": "Guests put into the same voids of amorphous Mo₂C, in which only the guest changes", "guest": "Ge", "host": "amorphous Mo₂C", "what": "One extra Ge atom, put in turn into each cell's roomiest void and the roomiest that lies 4.5 Å or more from that, and the lowest way that was found out of the place in which it comes to rest. That can be the site of a host atom, which it has pushed away. These are single hops, often uphill or with neighbours moving too, and not a path across the film.", "method": "Plane-wave PAW DFT in our DFT code, in neutral cells at the host's own lattice, with a Gaussian smearing of 0.1 eV and no vibrational terms. r²SCAN relaxed the atoms to about 0.025 eV/Å, and ran climbing-image elastic bands to 0.06, at the one k-point (¼, ¼, ¼) and without the program's default test that a top has only one unstable direction. Its energies are single points with a search for lower electronic states, on a shifted 2×2×2 mesh, with a smooth cutoff centred on 510 eV, and are extrapolated to no smearing. PBEsol and RPBE have the same structures, scaled to the host's volume in that functional, with no relaxation or search of their own, so a very low barrier can come out negative. They start from r²SCAN's state, or for a foreign guest from V to Ni afresh, with a moment on it.", "search": "The learned potential PET-MAD-S 1.6 let the guest fall, up to six times, to any lower state that it found within 2 Å or behind a barrier under 0.3 eV. It then pulled it in up to 16 directions until it rested in a well 2 Å or more away, and relaxed up to six of those paths. r²SCAN ran up to four of the lowest. From r²SCAN's start, another learned potential then made bands to up to 32 points around the guest, and r²SCAN ran up to three of the lowest. Where r²SCAN met a lower start, both searches proposed again from there, for up to six rounds in all. r²SCAN's lowest band from the last start that moves the guest 1.8 Å or more is given, with any that ends in a well preferred.", "definitions": "The solution energy is the cell's with the guest, less the host's and that of an atom of the guest's element. Where the host relaxed to a lower state once the guest was taken out, that state is the reference (host_settled_by_eV). The barrier is the path's top over its start, and the top over the element is the sum of those two. Any settling of the glass along the path counts in its top and end. An element's reference is its crystal, relaxed in each functional: diamond-type Ge. A rate is (kT/h) exp(−barrier/kT), with that prefactor assumed, for a guest that is already at the start. It ignores the hop back, and so is no rate of diffusion. Neighbours lie within 0.45 Å of the sum of the two covalent radii. Charges and volumes are Bader's, and are null where the program warned of unstable basins at or beside the guest, and for Be, whose charges proved erratic. Moments are Hirshfeld's, and in a host that is otherwise no magnet a small one on the cell alone may be an artefact. atoms_near lists those within 3.6 Å of the guest, by their x, y and z from it in Å. band is at the one k-point, and gives each image's distance of the guest from its start in Å, and its energy in eV. Of the other bands, an unfinished one was usually stopped as too high, so its top is no saddle, and one to no well ends under 0.05 eV below its top. band's_warnings are the program's own codes. estimated_change_at_a_relaxed_volume_eV comes from the pressures and the bulk modulus, and isn't included in any value.", "lab_check": "This missed its check. It rests on three loose measurements of Cu's activation energy, with a mark of 25% on average. The last probably includes the energy of solution, and our mean top over the element is 58% under it. We found no value that we could use for amorphous Ta–N, Ta–Si–N, Ti–Si–N, W–N or a carbide. In 32 scored cases in metallic glasses the same barrier was on average 53% off, and too low in all. So these single hops' barriers and rates shouldn't be taken for those of long-range diffusion. No solution energy was checked.", "known_errors": "Sites differ, so in nitrides and carbides a case's mean solution energy has a standard error of about 0.24 eV (34% of its typical size), and its mean barrier one of 0.23 eV (18%). In other hosts those are 0.16 eV (26%) and 0.18 eV (16%). A missed path leaves a barrier too high, and a missed site leaves a solution energy too high and usually its barrier too low. A settling of the glass that no run exposed counts as binding, and leaves a solution energy too low. The later rounds of the search lowered the first round's top by over 0.1 eV in 161 of 791 voids. In 5% of hops the motion across the top is chiefly the host's, so the barrier of the guest's own step may differ. In 15 cases, a search twice as hard from another seed moved 90 solution energies by a mean of 0.24 eV (31% of their mean size): 22 down and 14 up by over 0.1 eV, and at worst by 2.0. It moved 88 barriers by a mean of 0.29 eV (22% of their mean size): 22 down and 24 up by over 0.1 eV, and at worst by 2.5. It moved those 15 cases' mean barriers by a mean of 0.16 eV (12% of their mean size). Going from the one k-point to the mesh moved 1309 barriers of voids and vacancies by a mean of 0.05 eV (5% of their mean size), and a 3×3×3 mesh then moved 16 voids' barriers by a mean of 0.02 eV (1% of their mean size). VASP's r²SCAN, on the same structures, differed from 23 barriers by a mean of 0.005 eV (0.5% of their mean size). The test of a top's order left 13 voids' barriers unchanged, 12 of them in metallic glasses. Three more, in trial cells of nitrides, gave no comparison, as the repeat found a lower start. No larger cell was tried.", "the_host": {"cells": "3 periodic cells with no surface, chosen from four or five for a low energy and no strong Bragg peak, though so small a cell can be partly ordered or demixed. Learned potentials quenched them from the melt (NEP89, under 1 GPa, at about 40 and 200 K/ps). The learned PET-MAD-S 1.6 annealed each briefly and kept whichever of 470 or more local disturbances, swaps of unlike atoms among them, lowered it, and r²SCAN relaxed it to about zero stress. Such a glass can still settle further, and a deposited film can be more porous, less pure or crystalline.", "atoms_in_a_cell": {"C": 36, "Mo": 72}, "in_r²SCAN_without_spin": {"density_g_cm3": 9.02, "one_cell's_rough_bulk_modulus_GPa": 280, "states_at_the_Fermi_level_per_eV_and_atom": 0.53, "mean_Bader_charges_e": {"C": -1.48, "Mo": 0.74}}}, "over_the_voids": {"top_over_the_element_eV": {"count": 6, "mean": {"r²SCAN": 3.04, "PBEsol": 2.79, "RPBE": 2.98}, "r²SCAN's_range": [2.63, 4.28], "r²SCAN's_standard_error": 0.26, "methods'_agreement_beyond_0.05_eV": {"on_each_member's_sign": {"agree": 6, "disagree": 0}, "on_each_pair's_order": {"agree": 12, "disagree": 1, "too_close_to_tell": 2}}}}, "voids": [{"cell": 1, "doubts": ["Some of these results are doubtful; see the notes after them."], "top_over_the_element_eV": {"r²SCAN": 2.63, "PBEsol": 2.54, "RPBE": 2.63}, "in_r²SCAN": {"start's_distance_from_the_void_Å": 0.6, "at_the_start": {"neighbours": {"Mo": {"count": 7, "shortest_Å": 2.49, "mean_Å": 2.58}}, "charge_e": -0.6, "volume_Å³": 15.9, "moment_μB": 0.0, "atoms_near": "C -1.28 -1.95 -0.78; Mo 1.18 2.15 0.40; Mo -1.63 1.16 -1.53; Mo -2.30 -0.50 0.96; Mo 0.80 -0.08 2.42; Mo 2.35 -0.78 -0.89; Mo -0.17 -1.08 -2.42; Mo 0.41 -2.63 0.21; C 2.76 1.27 -1.02; Mo -1.28 1.87 2.32; C 2.40 1.47 1.87; Mo 1.49 1.44 -2.68; C -0.59 0.79 -3.34; C -2.95 1.68 0.78"}, "host_atoms_displaced_over_1_Å_at_the_start": {"C": 2}, "rise_in_the_cell's_pressure_on_insertion_GPa": 2.09, "estimated_change_at_a_relaxed_volume_eV": {"solution_energy": -0.07, "barrier": -0.16}, "at_the_top": {"neighbours": {"C": {"count": 1, "shortest_Å": 2.31, "mean_Å": 2.31}, "Mo": {"count": 7, "shortest_Å": 2.47, "mean_Å": 2.61}}, "charge_e": -0.43, "volume_Å³": 15.7, "moment_μB": 0.0, "atoms_near": "C -2.24 0.46 -0.36; Mo -1.47 -1.98 -0.18; Mo 2.21 0.77 -0.80; Mo -0.29 0.22 2.48; Mo -0.70 2.20 -1.01; Mo 1.78 -1.48 1.19; Mo -0.72 -0.15 -2.55; Mo -1.90 2.01 1.24; C 1.31 2.71 -0.94; C 3.29 0.04 0.77; Mo -3.19 -0.35 1.49; Mo 1.55 3.01 1.09; Mo -0.43 -2.14 2.82; C -0.37 -3.08 -1.80"}, "moving_most_across_the_top": "the guest", "at_the_end": {"neighbours": {"C": {"count": 1, "shortest_Å": 2.28, "mean_Å": 2.28}, "Mo": {"count": 7, "shortest_Å": 2.52, "mean_Å": 2.62}}, "charge_e": -0.39, "volume_Å³": 15.6, "moment_μB": 0.0}, "jump_Å": 2.25, "neighbours_left_behind": 3, "other_atoms_that_moved_over_1_Å": ["Mo 1.6", "C 1.1"], "band": [[0.0, 0.0], [0.1, 0.25], [0.1, 0.39], [0.2, 0.57], [0.5, 0.96], [0.8, 1.6], [1.3, 2.36], [1.6, 2.62], [1.9, 2.75], [2.2, 2.66]], "other_bands'_tops_eV": ["1.72 (to no well)", "4.22 (unfinished)", "4.84 (unfinished)", "5.33 (unfinished)"], "moved_with_spin": false, "rise_in_the_cell's_pressure_from_start_to_top_GPa": 1.78}, "notes_on_the_results": {"doubts": ["The end lies under 0.05 eV below the top, on the band or in the single points, so the guest may fall straight back."]}}, {"cell": 1, "top_over_the_element_eV": {"r²SCAN": 3.11, "PBEsol": 3.05, "RPBE": 3.19}, "in_r²SCAN": {"start's_distance_from_the_void_Å": 0.5, "at_the_start": {"neighbours": {"C": {"count": 1, "shortest_Å": 2.06, "mean_Å": 2.06}, "Mo": {"count": 9, "shortest_Å": 2.56, "mean_Å": 2.7}}, "charge_e": -0.2, "volume_Å³": 13.9, "moment_μB": 0.0, "atoms_near": "C -0.08 2.06 -0.12; Mo 1.19 -0.19 2.26; Mo -2.14 1.42 -0.30; Mo -1.63 -0.39 1.99; Mo 2.34 -0.43 -1.07; Mo 0.42 1.53 -2.09; Mo -0.09 -1.61 -2.08; Mo -0.93 -2.48 0.20; Mo 1.96 2.07 0.43; C 1.48 -2.39 -0.80; C -0.05 -1.97 2.19; Mo -0.62 2.46 1.89; C -2.69 -1.62 0.49; Mo 1.94 -2.59 1.28; Mo -2.98 -1.09 -1.69"}, "host_atoms_displaced_over_1_Å_at_the_start": {"C": 2}, "rise_in_the_cell's_pressure_on_insertion_GPa": 2.52, "estimated_change_at_a_relaxed_volume_eV": {"solution_energy": -0.09, "barrier": -0.1}, "at_the_top": {"neighbours": {"Mo": {"count": 7, "shortest_Å": 2.34, "mean_Å": 2.53}}, "charge_e": -0.48, "volume_Å³": 14.8, "moment_μB": 0.0, "atoms_near": "Mo -0.36 -0.04 2.31; Mo 0.04 -0.42 -2.34; Mo 2.16 1.04 -0.38; Mo -1.53 -1.97 0.19; Mo -2.43 0.96 -0.12; C 1.62 0.82 1.92; Mo -0.28 2.37 -1.24; Mo 1.31 -2.40 -0.36; C 1.31 1.26 -2.41; C -1.60 1.05 -2.40; C -2.25 0.67 2.05; C 0.81 -2.31 -2.40; C -1.20 -2.14 2.45; Mo 1.31 3.15 1.00"}, "moving_most_across_the_top": "the guest", "at_the_end": {"neighbours": {"Mo": {"count": 8, "shortest_Å": 2.37, "mean_Å": 2.56}}, "charge_e": -0.48, "volume_Å³": 14.1, "moment_μB": 0.0}, "jump_Å": 3.22, "neighbours_left_behind": 7, "other_atoms_that_moved_over_1_Å": ["C 1.3", "Mo 1.3", "C 1.3"], "band": [[0.0, 0.0], [0.5, 0.47], [1.1, 0.66], [1.1, 0.95], [1.3, 1.14], [1.4, 1.56], [1.5, 1.85], [2.0, 2.31], [2.5, 2.67], [3.1, 2.35], [3.2, 1.76]], "other_bands'_tops_eV": ["3.62", "2.24 (to no well)", "3.17 (unfinished)", "3.47 (unfinished)", "3.76 (unfinished)", "4.91 (unfinished)"], "moved_with_spin": false, "rise_in_the_cell's_pressure_from_start_to_top_GPa": 1.13}}, {"cell": 2, "took_the_site_of_a_host_atom": "C", "top_over_the_element_eV": {"r²SCAN": 2.69, "PBEsol": 2.16, "RPBE": 2.45}, "in_r²SCAN": {"start's_distance_from_the_void_Å": 1.1, "at_the_start": {"neighbours": {"Mo": {"count": 8, "shortest_Å": 2.4, "mean_Å": 2.59}}, "charge_e": -0.5, "volume_Å³": 14.5, "moment_μB": 0.0, "atoms_near": "Mo -1.26 1.93 -0.68; Mo 1.31 -1.80 -0.99; Mo -1.14 -0.67 -2.07; Mo 2.39 0.40 0.73; Mo -0.67 0.70 2.36; Mo 0.32 -1.86 1.74; C 2.24 0.10 -1.48; Mo -2.63 -0.69 0.45; C 1.28 -0.07 2.51; Mo 1.59 2.16 -1.42; C -1.73 -1.00 2.34; C -1.84 2.30 1.24; Mo -1.38 -3.09 -0.36; C -2.74 -1.62 -1.43; C -2.26 1.11 -2.44; Mo 0.12 3.22 1.52"}, "host_atoms_displaced_over_1_Å_at_the_start": {"C": 1}, "rise_in_the_cell's_pressure_on_insertion_GPa": 2.98, "estimated_change_at_a_relaxed_volume_eV": {"solution_energy": -0.13, "barrier": -0.03}, "at_the_top": {"neighbours": {"C": {"count": 1, "shortest_Å": 2.24, "mean_Å": 2.24}, "Mo": {"count": 8, "shortest_Å": 2.34, "mean_Å": 2.65}}, "charge_e": -0.19, "volume_Å³": 13.9, "moment_μB": 0.0, "atoms_near": "C 0.57 -1.26 1.77; Mo 2.12 -1.00 0.03; Mo -2.04 0.59 -1.14; Mo -1.50 -0.44 1.90; Mo 0.86 0.90 -2.12; Mo -0.80 2.15 1.13; Mo 1.28 0.62 2.40; C 1.52 -1.15 -2.11; C -2.66 1.09 0.78; Mo 2.23 2.14 0.12; Mo -0.34 -2.95 0.93; C -0.99 1.86 -2.58; C -0.67 1.19 3.06; Mo 0.57 -2.98 -1.51; Mo -1.68 -1.86 -2.43; C 0.46 3.52 0.27"}, "moving_most_across_the_top": "the guest", "at_the_end": {"neighbours": {"Mo": {"count": 8, "shortest_Å": 2.42, "mean_Å": 2.59}}, "charge_e": -0.51, "volume_Å³": 14.8, "moment_μB": 0.0}, "jump_Å": 2.45, "neighbours_left_behind": 4, "other_atoms_that_moved_over_1_Å": [], "band": [[0.0, 0.0], [0.4, 0.13], [0.9, 0.89], [1.5, 1.35], [2.0, 1.21], [2.3, 1.04], [2.5, 0.85]], "other_bands'_tops_eV": ["1.35", "1.35", "1.35", "2.73 (unfinished)"], "moved_with_spin": false, "rise_in_the_cell's_pressure_from_start_to_top_GPa": 0.34}}, {"cell": 2, "top_over_the_element_eV": {"r²SCAN": 2.88, "PBEsol": 2.86, "RPBE": 2.82}, "in_r²SCAN": {"start's_distance_from_the_void_Å": 1.7, "at_the_start": {"neighbours": {"Mo": {"count": 7, "shortest_Å": 2.45, "mean_Å": 2.55}}, "charge_e": -0.48, "volume_Å³": 14.9, "moment_μB": 0.0, "atoms_near": "Mo -2.42 0.29 0.25; Mo 0.00 1.10 2.19; Mo 1.98 -0.74 -1.27; Mo 1.44 1.97 -0.46; Mo 0.72 -2.10 1.13; Mo -0.97 0.94 -2.13; C 1.41 -0.31 2.55; Mo -0.51 -1.95 -2.18; C -2.36 -0.96 -1.59; C 0.65 -0.33 -2.96; C -2.25 -1.40 1.63; C -0.40 -3.10 -0.41; C 3.17 0.79 -0.37; C 2.58 -2.07 0.14; C -2.29 2.30 -0.79; C 0.99 2.83 1.57; C 0.23 2.57 -2.26; Mo -0.62 3.45 -0.02; Mo -2.39 -2.58 -0.06"}, "host_atoms_displaced_over_1_Å_at_the_start": {"Mo": 1}, "rise_in_the_cell's_pressure_on_insertion_GPa": 3.38, "estimated_change_at_a_relaxed_volume_eV": {"solution_energy": -0.16, "barrier": -0.15}, "at_the_top": {"neighbours": {"C": {"count": 1, "shortest_Å": 2.15, "mean_Å": 2.15}, "Mo": {"count": 6, "shortest_Å": 2.36, "mean_Å": 2.49}}, "charge_e": -0.19, "volume_Å³": 13.9, "moment_μB": 0.0, "atoms_near": "C 0.70 -0.18 2.03; Mo 0.09 -2.32 0.45; Mo 0.61 2.08 -1.00; Mo 1.29 -0.63 -1.92; Mo -0.80 1.34 1.82; Mo -2.41 0.37 -0.28; Mo 2.02 1.60 1.40; C 1.89 -2.13 -0.73; C 2.18 1.24 -1.93; C 0.18 3.03 1.03; Mo -1.56 0.94 -2.73; C -3.03 -1.24 0.95; Mo 2.33 -1.42 2.10; C -1.15 -3.07 -1.08; Mo -0.66 -1.44 3.15; C 0.01 -0.32 -3.56"}, "moving_most_across_the_top": "the guest", "at_the_end": {"neighbours": {"C": {"count": 1, "shortest_Å": 1.96, "mean_Å": 1.96}, "Mo": {"count": 7, "shortest_Å": 2.37, "mean_Å": 2.52}}, "charge_e": -0.08, "volume_Å³": 12.7, "moment_μB": 0.0}, "jump_Å": 2.23, "neighbours_left_behind": 3, "other_atoms_that_moved_over_1_Å": ["C 1.1"], "band": [[0.0, 0.0], [0.1, 0.02], [0.2, 0.27], [0.5, 0.63], [1.0, 0.82], [1.5, 0.61], [2.0, 0.5], [2.2, 0.64], [2.1, 0.42], [2.2, 0.52]], "band's_warnings": ["neb_end_point"], "other_bands'_tops_eV": ["0.82", "1.84 (unfinished)", "1.95 (unfinished)"], "moved_with_spin": false, "rise_in_the_cell's_pressure_from_start_to_top_GPa": 1.24}}, {"cell": 3, "took_the_site_of_a_host_atom": "C", "top_over_the_element_eV": {"r²SCAN": 4.28, "PBEsol": 3.97, "RPBE": 4.12}, "in_r²SCAN": {"start's_distance_from_the_void_Å": 1.9, "at_the_start": {"neighbours": {"Mo": {"count": 7, "shortest_Å": 2.43, "mean_Å": 2.55}}, "charge_e": -0.6, "volume_Å³": 16.1, "moment_μB": 0.0, "atoms_near": "Mo -0.97 -2.22 -0.12; Mo -0.24 2.42 0.27; Mo 0.49 -0.51 2.37; Mo 2.13 1.07 -0.81; Mo -2.05 0.47 -1.43; Mo 0.11 -0.73 -2.46; Mo 2.11 -1.96 -0.34; C -0.58 1.94 2.14; C -2.74 -1.13 0.09; C 2.25 -0.64 -2.11; C -1.77 2.48 -1.20; C -0.99 -2.44 -2.20"}, "host_atoms_displaced_over_1_Å_at_the_start": {"C": 1}, "rise_in_the_cell's_pressure_on_insertion_GPa": 3.95, "estimated_change_at_a_relaxed_volume_eV": {"solution_energy": -0.22, "barrier": -0.03}, "at_the_top": {"neighbours": {"C": {"count": 1, "shortest_Å": 2.12, "mean_Å": 2.12}, "Mo": {"count": 6, "shortest_Å": 2.35, "mean_Å": 2.49}}, "charge_e": -0.29, "volume_Å³": 14.7, "moment_μB": 0.0, "atoms_near": "C -1.96 0.36 0.72; Mo -1.71 1.09 -1.19; Mo 2.01 -1.34 0.36; Mo 0.51 -0.69 -2.31; Mo 0.30 0.02 2.51; Mo 1.50 1.96 0.67; Mo -0.81 -2.25 1.02; C 2.69 0.43 -0.50; C 0.96 -2.16 2.00; C 0.09 2.09 2.28; Mo -1.73 2.39 1.40; C 2.14 -2.14 -1.52; Mo -2.39 -0.70 2.51"}, "moving_most_across_the_top": "the guest", "at_the_end": {"neighbours": {"Mo": {"count": 8, "shortest_Å": 2.56, "mean_Å": 2.71}}, "charge_e": -0.5, "volume_Å³": 16.7, "moment_μB": 0.0}, "jump_Å": 2.92, "neighbours_left_behind": 5, "other_atoms_that_moved_over_1_Å": ["Mo 1.8"], "band": [[0.0, 0.0], [0.3, 0.18], [1.0, 1.13], [2.0, 2.11], [2.5, 2.82], [2.9, 2.37], [3.0, 1.8], [3.0, 1.73], [3.1, 1.66], [2.9, 0.7], [2.9, 0.27]], "other_bands'_tops_eV": ["2.91", "3.46", "2.65 (to no well)", "2.65 (to no well)", "3.60 (unfinished)", "4.13 (unfinished)"], "moved_with_spin": false, "rise_in_the_cell's_pressure_from_start_to_top_GPa": 0.27}}, {"cell": 3, "doubts": ["Some of these results are doubtful; see the notes after them."], "top_over_the_element_eV": {"r²SCAN": 2.67, "PBEsol": 2.15, "RPBE": 2.64}, "in_r²SCAN": {"start's_distance_from_the_void_Å": 0.4, "at_the_start": {"neighbours": {"Mo": {"count": 8, "shortest_Å": 2.33, "mean_Å": 2.61}}, "charge_e": -0.32, "volume_Å³": 13.9, "moment_μB": 0.0, "atoms_near": "Mo -1.44 1.82 -0.13; C 2.20 0.68 0.81; Mo -0.73 -2.29 0.54; Mo 1.05 -0.54 2.17; Mo 1.45 1.47 -1.43; Mo 0.16 -0.68 -2.44; Mo 2.49 -0.94 -0.50; Mo -2.26 -0.52 -1.51; C 1.45 -2.25 0.91; C -1.04 -1.33 2.59; C -1.01 -2.47 -1.63; Mo 1.29 2.59 1.24; Mo -1.15 0.81 3.01; C -2.75 1.16 1.64; Mo -2.94 -0.89 1.48; C 1.87 -2.01 -2.31"}, "host_atoms_displaced_over_1_Å_at_the_start": {}, "rise_in_the_cell's_pressure_on_insertion_GPa": 2.91, "estimated_change_at_a_relaxed_volume_eV": {"solution_energy": -0.12, "barrier": 0.08}, "at_the_top": {"neighbours": {"Mo": {"count": 9, "shortest_Å": 2.35, "mean_Å": 2.72}}, "charge_e": -0.48, "volume_Å³": 15.3, "moment_μB": 0.0, "atoms_near": "Mo -1.83 1.21 0.83; Mo -0.10 -1.25 -2.14; Mo 2.17 -1.26 0.06; C 2.00 0.29 1.52; Mo 1.50 1.59 -1.35; Mo 0.64 -0.82 2.57; Mo -2.47 -0.87 -0.93; Mo -1.04 -2.54 1.03; Mo 0.98 2.20 1.80; Mo -1.32 1.62 -2.20; C 1.15 -2.56 1.39; C -1.30 -2.82 -1.05; Mo -0.23 3.37 -0.30; C 1.62 0.15 -2.98; C 1.63 -2.41 -1.83; C -3.03 1.37 -1.01"}, "moving_most_across_the_top": "Mo, 2.6 Å from the guest", "at_the_end": {"neighbours": {"C": {"count": 1, "shortest_Å": 2.07, "mean_Å": 2.07}, "Mo": {"count": 11, "shortest_Å": 2.37, "mean_Å": 2.8}}, "charge_e": -0.26, "volume_Å³": 14.3, "moment_μB": 0.0}, "jump_Å": 2.86, "neighbours_left_behind": 4, "other_atoms_that_moved_over_1_Å": ["Mo 1.0"], "band": [[0.0, 0.0], [0.7, 0.67], [1.0, 0.05], [1.1, -0.82], [0.9, 0.06], [1.2, -0.75], [0.9, -0.08], [0.9, -0.17], [1.9, 0.4], [2.6, 0.05], [2.9, -0.07]], "band's_warnings": ["neb_end_point"], "other_bands'_tops_eV": ["1.03", "1.03", "1.19 (unfinished)", "1.19 (unfinished)", "1.74 (unfinished)"], "moved_with_spin": false, "rise_in_the_cell's_pressure_from_start_to_top_GPa": -1.27}, "notes_on_the_results": {"doubts": ["Between its ends the band dips 0.8 eV below both, so the barrier isn't that of leaving the lowest state on the way."]}}], "run_times": ["a search for paths on the learned potential PET-MAD-S 1.6 (109 atoms): 3,166 s on 16 vCPUs (Intel Xeon).", "r²SCAN relaxations and elastic bands in our DFT code, for a guest in a void, 16 runs (109 atoms): 22 to 115 s each on one H100.", "searches for saddles and their ends with a learned potential, and not DFT, 7 runs (109 atoms): 32 to 92 s each on one shared H100.", "searches for lower electronic states, and single points in r²SCAN, PBEsol and RPBE, in our DFT code, 8 runs (108 to 109 atoms): 29 to 112 s each on one H100.", "a search for paths on the learned potential PET-MAD-S 1.6, 3 runs (109 atoms): 1,622 to 3,090 s each on 4 vCPUs (AMD EPYC).", "r²SCAN relaxation of an element's crystal in our DFT code (2 atoms): 7 s on 8 vCPUs (AMD EPYC).", "PBEsol relaxation of an element's crystal in our DFT code (2 atoms): 6 s on 8 vCPUs (AMD EPYC).", "RPBE relaxation of an element's crystal in our DFT code (2 atoms): 7 s on 8 vCPUs (AMD EPYC).", "searches for lower electronic states, and single points in r²SCAN, PBEsol and RPBE, in our DFT code (108 atoms): 27 s on one H200."]}